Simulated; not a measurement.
{"formula": "Ru2TiSn", "space_group": "P4/mmm", "property": "optical response and colour of a metal", "method": {"name": "r²SCAN", "program": "dft", "known_error": "In our tests on 21 metals, its reflectance near 633 nm missed the measured one by 4 percentage points in the median, but by 19 to 28 in copper, TiN and AuAl₂, and in an earlier test by 38 in VN."}, "notes": ["The spectrum is that of independent particles, without local fields or spin–orbit coupling. The free electrons' damping isn't calculated, but taken as 0.1 eV. The transitions between bands are smeared by 0.1 eV, and their lifetimes, which would smooth peaks and dips, are left out.", "A reflectance is a flat surface's at normal incidence, and the colour is that of its mirror reflection in daylight. They and ε are means over polarisations. The film is free-standing and has that mean ε, and the sunlight is AM1.5G. The sphere is far smaller than the wavelength, and a value for a range is a mean over photon energy."], "caution": "Some of these results are doubtful; see the notes after them.", "values": {"unscreened_plasma_energy_of_free_electrons_eV": null, "polarisation_of_plasmon_and_onset": "none, as they are those of the mean ε", "lowest_plasmon_eV": null, "interband_onset_eV": null, "reflectance_percent": {"450 nm": 54, "550 nm": 54, "633 nm": 51, "650 nm": 51}, "permittivity_at_633_nm": {"ε1": 20, "ε2": 23}, "interband_ε2": {"0.5 eV": 16, "0.75 eV": 28, "1 eV": 22, "1.25 eV": 23, "1.5 eV": 22, "2 eV": 23, "3 eV": 27, "5 eV": 10}, "colour_CIELAB": {"L*": 78, "a*": -2, "b*": -1, "C*": 2}, "sunlight_absorbed_by_an_opaque_piece_percent": 46, "daylight_through_a_10_nm_film_percent": 15, "width_of_hyperbolic_range_eV": 0.0, "absorption_of_a_small_sphere_in_water_um2_per_um3": {"400 to 700 nm": 6.9, "700 to 1350 nm": 2.8}, "mean_interband_ε2_from_800_to_2500_nm": 24}, "structure": {"cell": {"a": 4.381, "c": 3.193}, "sites": [["Ru", "2e", 0, 0.5, 0.5], ["Ti", "1a", 0, 0, 0], ["Sn", "1c", 0.5, 0.5, 0]], "relaxed_in": "r²SCAN", "starting_structure": "a calculated one from the Open Quantum Materials Database"}, "ground_state": {"method": "r²SCAN", "program": "dft", "energy_above_hull_meV_per_atom": 88, "magnetic_order": "none"}, "notes_on_the_results": {"notes": ["In this method it is a semimetal, whose few free carriers depend on how the Fermi level is smeared. Their plasma energy comes out about 0.7 eV (0.8 across c and 0.6 along c), which is too rough to count as a value, and the plasmon gets none either.", "Up to 8 eV, the mean ε₂ of the transitions between bands has local peaks of 30 at 0.7 eV and 29 at 2.4 eV. It is already over 1 at 0.3 eV, the lowest energy that is looked at, so no onset is given.", "At 633 nm, depending on the polarisation, it reflects 53% across c and 49% along c, a contrast of 4 points.", "The absorption of a small sphere of it in water has no strong, clear peak between 0.5 and 5 eV, but rises to 53 μm² per μm³ by 5 eV. The sphere's plasmon needs ε₁ near −3.5 and a small ε₂.", "From 3.27 eV to 3.72 eV, ε₁ is negative for one polarisation and positive for another, and that is the widest of several such stretches. But to count as hyperbolic it has to be larger in size than ε₂ in both, and no such range is 0.05 eV wide. Within that stretch it comes nearest at 3.43 eV, where ε is −4.1 + 23i across c and 4.5 + 25i along c.", "The remaining notes are on the crystal's structure and ground state.", "The crystal lies 88 meV per atom above another structure of this formula, one from the Materials Project in space group Fm-3m."]}, "run_times": {"this_property": ["r²SCAN single point with independent-particle optics (4 atoms, 882 k-points, 441-point k-mesh for the optics, 64 bands, k·p interpolation between the k-points): 30 s on 4 vCPUs (AMD EPYC)."]}}